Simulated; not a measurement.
{"formula": "Fe2PdAl3", "space_group": "P4/mmm", "property": "phonon-limited electrical resistivity", "method": {"name": "An attempt at harmonic phonons and their coupling to the electrons by linear response in r²SCAN, without spin–orbit coupling, and then at the Boltzmann equation, whose result our own script scales to the converged plasma energy", "program": "dft", "known_error": "In our tests it gave 0.35 to 1.6 times the measured resistivities of 37 compounds, and typically 0.85 times."}, "notes": ["Spin fluctuations are left out, and if they are strong here they would add to the resistivity.", "The remaining notes are on the crystal's structure and ground state.", "r²SCAN puts the magnetic metals Cr, Fe and Co too low in energy beside many of their compounds, so one that has been made can seem unstable, most of all where that element is among its competing phases.", "r²SCAN can give a metal moments that are too large, or that the real one lacks, and can choose the wrong order."], "caution": "Some of these results are doubtful; see the notes after them.", "structure": {"cell": {"a": 2.971, "c": 8.757}, "sites": [["Fe", "2g", 0, 0, 0.3429], ["Pd", "1a", 0, 0, 0], ["Al", "1d", 0.5, 0.5, 0.5], ["Al", "2h", 0.5, 0.5, 0.1839]], "relaxed_in": "r²SCAN", "starting_structure": "a calculated one from the Alexandria database"}, "values": {"resistivity_300K_microohm_cm": null}, "ground_state": {"method": "r²SCAN", "program": "dft", "energy_above_hull_meV_per_atom": 49, "magnetic_order": "antiferromagnetic"}, "notes_on_the_results": {"notes": ["No value is given. The ground state has moments, which a run in PBEsol didn't keep, and this calculation is of the crystal without them.", "The run's numbers follow all the same. They may be far off.", "The DFT code relaxed the crystal again in r²SCAN, where its volume is 4.4% smaller and its cell's proportions change by 2%. Linear response gave its harmonic phonons and their coupling to the electrons, on a mesh that stands for a supercell 12 Å wide. The electrons' smearing of 0.4 eV, with which the phonons were calculated, can hide a weak charge-density wave. For the sums over the Fermi surface, the phonons and their coupling were interpolated onto a much denser mesh.", "By the Boltzmann equation, phonons give a perfect crystal 12.5 μΩ cm at 300 K, as the inverse of its mean conductivity. It is 10.6 in the plane of a and b, and 19.7 along c.", "Carriers, in r²SCAN: a plasma energy of 4.21 eV, 0.68 states per eV per atom at the Fermi level, and a root mean square speed of 0.35 × 10⁶ m/s. The plasma energy is a root mean square over directions. It is 4.71 in the plane of a and b, and 2.95 along c.", "Scattering: λ = 0.19, and λ_tr = 0.21 with each collision counted by how much it turns the current. Half of λ_tr comes from phonons under 24.8 meV. The lifetime, by Drude's formula, is 22.2 fs.", "In μΩ cm, the resistivity is 1207 λ_tr over the square of the plasma energy in eV, times 0.91 for how fully 300 K excites the phonons, and times 0.95 for the rest: the current favours the states that scatter least, and the bands change within kT of the Fermi level. With only the temperature and the phonons' excitation changed, as in Ziman's formula, it rises by 0.394% per K at 300 K, and falls to 1.28 μΩ cm at 77 K, where that formula errs high. Half of the resistivity at 77 K comes from phonons under 20.1 meV.", "The mean free path, weighted by the current, is 12.5 nm. A square wire 8 nm wide along a, the best of three directions at right angles, would have 21.2 μΩ cm, if its walls scatter every electron diffusely. Wires in other directions may differ: in our two tests on cubic metals, they gave up to 7% more in NiAl, and about twice as much in ReO₃.", "By Drude's formula, the resistivity is scaled from the plasma energy on the Fermi surface's mesh to the converged one. The mean free path isn't scaled, and its change with the mesh isn't given. With an eighth of the points on the mesh for the Fermi surface, the resistivity comes out within 1%, and the wire's differs by under 1%. The full mesh's density of states is within 3% of the converged one. The phonons' own mesh wasn't refined. At q = (0, 0, 0.5), q = (0.5, 0, 0.5) and q = (0.5, 0.5, 0.5) in the reciprocal axes of the cell that is given, where a distortion would double the primitive cell, the phonons are merely interpolated, so an instability there could be missed."]}, "run_times": {"this_property": ["r²SCAN single point, 2 runs (6 atoms): 6 s (128 k-points) and 10 s (1,152 k-points) on 4 vCPUs (Intel Xeon).", "r²SCAN relaxation (6 atoms, 486 k-points, 6 steps): 12 s on 4 vCPUs (Intel Xeon).", "r²SCAN DFPT electron–phonon coupling with its ground state, Boltzmann resistivity and Eliashberg equations (6 atoms, 432 k-points, 16-point q-mesh, 16,000-point fine k- and q-mesh): 48 min on 16 vCPUs (Intel Xeon).", "Together these used 13 vCPU-hours."]}}